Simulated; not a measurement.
{"formula": "K2VO2F3", "space_group": "Pnma", "property": "elastic stiffness", "method": {"name": "r²SCAN, from the stresses under strains of about 1% with the atoms relaxed, at 0 K", "program": "dft", "known_error": "In our tests of r²SCAN on semiconductors and insulators without moments, the bulk modulus was typically 6% from the measured one (167 crystals), and the shear modulus 4%, mostly too high (57)."}, "notes": ["The constants are the independent ones, in Voigt's notation, with x along a and y in the plane of a and b.", "The first three moduli are a polycrystal's, as Hill's means of Reuss's and Voigt's bounds, and they give the sound speeds and the Debye temperature. The hydrostatic bulk modulus is a single crystal's, in the limit of zero pressure. The minimum conductivity is Cahill's estimate of what vibrations alone would carry in the same solid fully disordered, at high temperature, and isn't the crystal's.", "An elastically stable crystal can still have unstable vibrations.", "The remaining notes are on the crystal's structure and ground state.", "In a chromate or an alkali metal's vanadate, the gap in r²SCAN can be too wide, as four were by 15 to 23% in our tests."], "structure": {"cell": {"a": 7.301, "b": 5.643, "c": 11.335}, "sites": [["K", "4c", 0.0273, 0.25, 0.2147], ["K", "4c", 0.3128, 0.25, 0.9113], ["V", "4c", 0.2973, 0.25, 0.5713], ["O", "8d", 0.1758, 0.0226, 0.6137], ["F", "4a", 0, 0, 0], ["F", "4c", 0.2273, 0.25, 0.4105], ["F", "4c", 0.4677, 0.25, 0.6934]], "relaxed_in": "r²SCAN", "starting_structure": "a calculated one from the Materials Project"}, "values": {"bulk_modulus_GPa": 39.3, "shear_modulus_GPa": 21.8, "young_modulus_GPa": 55.1, "poisson_ratio": 0.27, "elastically_stable": true, "elastic_constants_GPa": {"C11": 64.0, "C12": 16.9, "C13": 27.1, "C22": 76.6, "C23": 25.3, "C33": 77.0, "C44": 19.9, "C55": 25.7, "C66": 15.9}, "density_g_per_cm3": 3.1, "hydrostatic_bulk_modulus_GPa": 39.0, "bulk_modulus_bounds_GPa": [39.0, 39.6], "shear_modulus_bounds_GPa": [21.3, 22.2], "universal_anisotropy_index": 0.22, "bulk_over_shear_modulus": 1.81, "young_moduli_along_x_y_z_GPa": [53.5, 67.1, 61.0], "linear_compressibilities_along_x_y_z_per_TPa": [10.6, 8.59, 6.42], "longitudinal_sound_speed_km_per_s": 4.69, "transverse_sound_speed_km_per_s": 2.65, "mean_sound_speed_km_per_s": 2.95, "debye_temperature_K": 359, "minimum_lattice_thermal_conductivity_W_per_m_K": 0.93}, "ground_state": {"method": "r²SCAN", "program": "dft", "energy_above_hull_meV_per_atom": 0, "magnetic_order": "none"}, "run_times": {"this_property": ["r²SCAN relaxation in a fixed cell for the elastic constants, 7 runs (32 atoms, 48 k-points): from 15 s (1 step) to 57 s (5 steps) on 16 vCPUs (Intel Xeon), summing to 4.1 min."]}}